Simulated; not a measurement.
{"series": "Adatoms on monolayer GaS", "what_changes": "what is put in", "about": "These values are gathered from the members' own records, and the series may have further members that aren't given here. A pair of members is compared in the methods that have both. The methods disagree on it if two put it in opposite orders, each by more than any stated margin, and it's otherwise too close to tell if one is within that margin. Signs are counted likewise. A percentage is null where the mean size is within the margin. Agreement between methods doesn't show that they're right.", "quantities": [{"quantity": "the neutral defect's formation energy, with every element from its own phase, in eV", "methods_and_checks": ["Plane-wave DFT, of single defects or pairs in free-standing monolayers, in cells of 72 to 252 sites at Γ, with no spin–orbit coupling. Each charge's lowest shape and spin was searched for, and charged cells are corrected to a lone defect. HSE06, r²SCAN+rVV10 and rev-vdW-DF2 are relaxed on their own lattices. The screened hybrid, whose exact exchange follows the sheet's screening, is a single point on HSE06's structure. X_Y is X on a site of Y, v a vacancy, ad an adatom and i an interstitial. The levels missed their lab check, by about 15% of the gap against 12 that were measured on substrates, and ordered those no better than chance. HSE06's type of doping was right in 24 of 26 cases. No formation energy was checked against a measurement."], "members": [{"member": "H_ad", "note": "At the charge 0 the same atoms were 0.2 eV lower as another defect, in HSE06, which isn't counted.", "HSE06": 1.92, "r²SCAN+rVV10": 1.91, "rev-vdW-DF2": 1.78}, {"member": "Li_ad", "HSE06": 0.43, "r²SCAN+rVV10": 0.35, "rev-vdW-DF2": 0.26}, {"member": "C_ad", "note": "At the charge 0 the same atoms were 1.2 eV lower as another defect, in HSE06, which isn't counted.", "HSE06": 5.39, "r²SCAN+rVV10": 5.32, "rev-vdW-DF2": 5.28}, {"member": "N_ad", "note": "At the charge 0 the same atoms were 1.5 eV lower as another defect, in HSE06, which isn't counted.", "HSE06": 3.67, "r²SCAN+rVV10": 3.48, "rev-vdW-DF2": 3.37}, {"member": "O_ad", "note": "At the charge 0 the same atoms were 2.3 eV lower as another defect, in HSE06, which isn't counted.", "HSE06": -0.06, "r²SCAN+rVV10": -0.16, "rev-vdW-DF2": -0.29}, {"member": "F_ad", "note": "In HSE06 the neutral adatom has moved one of the sheet's atoms 1.6 Å off its site, so this isn't a plain adatom's value. At the charge 0 the same atoms were 0.2 eV lower as another defect, in HSE06, which isn't counted.", "HSE06": -1.48, "r²SCAN+rVV10": -1.55, "rev-vdW-DF2": -1.42}, {"member": "Na_ad", "note": "In r²SCAN+rVV10 and rev-vdW-DF2 a carrier spreads over the cell, unlike in HSE06. At the charge 0, r²SCAN+rVV10 has another shape or spin than HSE06, and rev-vdW-DF2 starts from that.", "HSE06": 0.4, "r²SCAN+rVV10": 0.21, "rev-vdW-DF2": 0.07}, {"member": "Al_ad", "HSE06": 2.79, "r²SCAN+rVV10": 2.93, "rev-vdW-DF2": 2.31}, {"member": "Si_ad", "note": "At the charge 0, r²SCAN+rVV10 has another shape or spin than HSE06, and rev-vdW-DF2 starts from that.", "HSE06": 3.66, "r²SCAN+rVV10": 3.72, "rev-vdW-DF2": 3.47}, {"member": "S_ad", "note": "At the charge 0 the same atoms were 1.3 eV lower as another defect, in HSE06, which isn't counted.", "HSE06": 1.54, "r²SCAN+rVV10": 1.51, "rev-vdW-DF2": 1.42}, {"member": "Cl_ad", "note": "In HSE06 the neutral adatom has moved one of the sheet's atoms 1.7 Å off its site, so this isn't a plain adatom's value.", "HSE06": 0.16, "r²SCAN+rVV10": 0.05, "rev-vdW-DF2": 0.15}, {"member": "K_ad", "note": "In r²SCAN+rVV10 and rev-vdW-DF2 a carrier spreads over the cell, unlike in HSE06. At the charge 0, r²SCAN+rVV10 has another shape or spin than HSE06, and rev-vdW-DF2 starts from that.", "HSE06": -0.19, "r²SCAN+rVV10": -0.45, "rev-vdW-DF2": -0.52}, {"member": "Sc_ad", "HSE06": 1.48, "r²SCAN+rVV10": 1.54, "rev-vdW-DF2": 1.3}, {"member": "Ti_ad", "note": "In HSE06 the neutral adatom has moved one of the sheet's atoms 1.6 Å off its site, so this isn't a plain adatom's value.", "HSE06": 2.09, "r²SCAN+rVV10": 2.18, "rev-vdW-DF2": 1.93}, {"member": "Cr_ad", "note": "Its reservoir is a metal that HSE06 suits poorly.", "HSE06": 2.36, "r²SCAN+rVV10": 2.87, "rev-vdW-DF2": 3.1}, {"member": "Co_ad", "note": "Its reservoir is a metal that HSE06 suits poorly. At the charge 0, r²SCAN+rVV10 has another shape or spin than HSE06, and rev-vdW-DF2 starts from that.", "HSE06": 2.31, "r²SCAN+rVV10": 2.8, "rev-vdW-DF2": 2.57}, {"member": "Ni_ad", "note": "Its reservoir is a metal that HSE06 suits poorly.", "HSE06": 1.67, "r²SCAN+rVV10": 1.92, "rev-vdW-DF2": 1.71}, {"member": "Cu_ad", "HSE06": 2.39, "r²SCAN+rVV10": 2.69, "rev-vdW-DF2": 2.45}, {"member": "Ga_ad", "HSE06": 2.1, "r²SCAN+rVV10": 2.24, "rev-vdW-DF2": 1.69}, {"member": "Se_ad", "note": "At the charge 0 the same atoms were 1.2 eV lower as another defect, in HSE06, which isn't counted.", "HSE06": 1.55, "r²SCAN+rVV10": 1.59, "rev-vdW-DF2": 1.53}, {"member": "Y_ad", "note": "At the charge 0, r²SCAN+rVV10 has another shape or spin than HSE06, and rev-vdW-DF2 starts from that. At the charge 0 the same atoms were 0.8 eV lower as another defect, in HSE06, which isn't counted.", "HSE06": 1.42, "r²SCAN+rVV10": 1.45, "rev-vdW-DF2": 1.25}, {"member": "Mo_ad", "note": "In HSE06 the neutral adatom has moved one of the sheet's atoms 1.4 Å off its site, so this isn't a plain adatom's value.", "HSE06": 4.13, "r²SCAN+rVV10": 4.35, "rev-vdW-DF2": 4.27}, {"member": "Ru_ad", "note": "Its reservoir is a metal that HSE06 suits poorly.", "HSE06": 3.35, "r²SCAN+rVV10": 3.95, "rev-vdW-DF2": 3.94}, {"member": "Pd_ad", "note": "Its reservoir is a metal that HSE06 suits poorly. At the charge 0, r²SCAN+rVV10 has another shape or spin than HSE06, and rev-vdW-DF2 starts from that.", "HSE06": 1.45, "r²SCAN+rVV10": 2.14, "rev-vdW-DF2": 1.9}, {"member": "Ag_ad", "HSE06": 2.26, "r²SCAN+rVV10": 2.62, "rev-vdW-DF2": 2.26}, {"member": "In_ad", "HSE06": 1.79, "r²SCAN+rVV10": 1.83, "rev-vdW-DF2": 1.45}, {"member": "Sn_ad", "HSE06": 2.67, "r²SCAN+rVV10": 2.64, "rev-vdW-DF2": 2.42}, {"member": "Sb_ad", "note": "At the charge 0, r²SCAN+rVV10 has another shape or spin than HSE06, and rev-vdW-DF2 starts from that.", "HSE06": 2.48, "r²SCAN+rVV10": 2.61, "rev-vdW-DF2": 2.7}, {"member": "Hf_ad", "note": "At the charge 0 the same atoms were 1.8 eV lower as another defect, in HSE06, which isn't counted.", "HSE06": 3.12}, {"member": "Pt_ad", "note": "Its reservoir is a metal that HSE06 suits poorly.", "HSE06": 1.88, "r²SCAN+rVV10": 2.43, "rev-vdW-DF2": 2.15}, {"member": "Bi_ad", "note": "At the charge 0, r²SCAN+rVV10 has another shape or spin than HSE06, and rev-vdW-DF2 starts from that.", "HSE06": 2.27, "r²SCAN+rVV10": 2.34, "rev-vdW-DF2": 2.53}], "agreement": {"margin": 0.1, "all methods": {"on_each_member's_sign": {"agree": 27, "disagree": 0, "too_close_to_tell": 3}, "on_each_pair's_order": {"agree": 375, "disagree": 22, "too_close_to_tell": 38}}, "r²SCAN+rVV10 against HSE06": {"on_each_member's_sign": {"agree": 28, "disagree": 0, "too_close_to_tell": 2}, "on_each_pair's_order": {"agree": 388, "disagree": 11, "too_close_to_tell": 36}, "mean_difference": 0.121, "mean_absolute_difference_as_percent_of_the_mean_size": 9.6, "mean_absolute_difference_in_changes_between_members_as_percent_of_their_mean_size": 18.1}, "rev-vdW-DF2 against HSE06": {"on_each_member's_sign": {"agree": 28, "disagree": 0, "too_close_to_tell": 2}, "on_each_pair's_order": {"agree": 383, "disagree": 20, "too_close_to_tell": 32}, "mean_difference": -0.0283, "mean_absolute_difference_as_percent_of_the_mean_size": 11.5, "mean_absolute_difference_in_changes_between_members_as_percent_of_their_mean_size": 21.3}}}, {"quantity": "the (+1/0) level, in eV above the middle of each method's own gap", "methods_and_checks": ["Plane-wave DFT, of single defects or pairs in free-standing monolayers, in cells of 72 to 252 sites at Γ, with no spin–orbit coupling. Each charge's lowest shape and spin was searched for, and charged cells are corrected to a lone defect. HSE06, r²SCAN+rVV10 and rev-vdW-DF2 are relaxed on their own lattices. The screened hybrid, whose exact exchange follows the sheet's screening, is a single point on HSE06's structure. X_Y is X on a site of Y, v a vacancy, ad an adatom and i an interstitial. The levels missed their lab check, by about 15% of the gap against 12 that were measured on substrates, and ordered those no better than chance. HSE06's type of doping was right in 24 of 26 cases. No formation energy was checked against a measurement."], "members": [{"member": "H_ad", "note": "HSE06's gap is 3.24 eV. At the charge +1 the same atoms were 0.3 eV lower as another defect, in r²SCAN+rVV10's rough search, which isn't counted. At the charge 0 the same atoms were 0.2 eV lower as another defect, in HSE06, which isn't counted. In HSE06 the charge 0 is never the lowest (negative U).", "HSE06": 0.52, "screened hybrid": 0.5, "r²SCAN+rVV10": 0.38, "rev-vdW-DF2": 0.36}, {"member": "Li_ad", "note": "HSE06's gap is 3.24 eV.", "HSE06": 1.0, "screened hybrid": 1.01, "r²SCAN+rVV10": 0.9, "rev-vdW-DF2": 0.83}, {"member": "C_ad", "note": "HSE06's gap is 3.24 eV. In HSE06 and the screened hybrid the perfect sheet's own level for trapped holes is deeper than this one or within 0.2 eV of it, so in this step the defect holds them little better, if at all. At the charge +1 the same atoms were 1.7 eV lower as another defect, in HSE06, which isn't counted. At the charge 0 the same atoms were 1.2 eV lower as another defect, in HSE06, which isn't counted.", "HSE06": -1.69, "screened hybrid": -1.85, "r²SCAN+rVV10": -1.73, "rev-vdW-DF2": -1.49}, {"member": "N_ad", "note": "HSE06's gap is 3.24 eV. At the charge +1 the same atoms were 1.2 eV lower as another defect, in r²SCAN+rVV10's rough search, which isn't counted. At the charge 0 the same atoms were 1.5 eV lower as another defect, in HSE06, which isn't counted.", "HSE06": -1.3, "screened hybrid": -1.32, "r²SCAN+rVV10": -1.36, "rev-vdW-DF2": -1.26}, {"member": "O_ad", "note": "HSE06's gap is 3.24 eV. In HSE06 and the screened hybrid the perfect sheet's own level for trapped holes is deeper than this one or within 0.2 eV of it, so in this step the defect holds them little better, if at all. At the charge 0 the same atoms were 2.3 eV lower as another defect, in HSE06, which isn't counted.", "HSE06": -2.22, "screened hybrid": -2.29}, {"member": "F_ad", "note": "HSE06's gap is 3.24 eV. In HSE06 the neutral adatom has moved one of the sheet's atoms 1.6 Å off its site, so this isn't a plain adatom's value. At the charge +1 the same atoms were 1.5 eV lower as another defect, in r²SCAN+rVV10's rough search, which isn't counted. At the charge 0 the same atoms were 0.2 eV lower as another defect, in HSE06, which isn't counted.", "HSE06": -0.23, "screened hybrid": -0.36, "r²SCAN+rVV10": -0.34, "rev-vdW-DF2": -0.22}, {"member": "Na_ad", "note": "HSE06's gap is 3.24 eV. In r²SCAN+rVV10, rev-vdW-DF2 and r²SCAN+rVV10 with spin–orbit coupling a carrier spreads over the cell, unlike in HSE06. At the charge 0, r²SCAN+rVV10 has another shape or spin than HSE06, and rev-vdW-DF2 starts from that.", "HSE06": 1.12, "screened hybrid": 1.13, "r²SCAN+rVV10": 0.98, "rev-vdW-DF2": 0.79}, {"member": "Al_ad", "note": "HSE06's gap is 3.24 eV.", "HSE06": 0.86, "screened hybrid": 0.86, "r²SCAN+rVV10": 0.72, "rev-vdW-DF2": 0.65}, {"member": "Si_ad", "note": "HSE06's gap is 3.24 eV. At the charge 0, r²SCAN+rVV10 has another shape or spin than HSE06, and rev-vdW-DF2 starts from that.", "HSE06": 0.06, "screened hybrid": 0.06, "r²SCAN+rVV10": -0.01, "rev-vdW-DF2": 0.12}, {"member": "S_ad", "note": "HSE06's gap is 3.24 eV. At the charge 0 the same atoms were 1.3 eV lower as another defect, in HSE06, which isn't counted.", "HSE06": -1.42, "screened hybrid": -1.44, "r²SCAN+rVV10": -1.51}, {"member": "Cl_ad", "note": "HSE06's gap is 3.24 eV. In HSE06 the neutral adatom has moved one of the sheet's atoms 1.7 Å off its site, so this isn't a plain adatom's value.", "HSE06": -0.18, "screened hybrid": -0.28, "r²SCAN+rVV10": -0.25, "rev-vdW-DF2": -0.14}, {"member": "K_ad", "note": "HSE06's gap is 3.24 eV. In r²SCAN+rVV10, rev-vdW-DF2 and r²SCAN+rVV10 with spin–orbit coupling a carrier spreads over the cell, unlike in HSE06. At the charge 0, r²SCAN+rVV10 has another shape or spin than HSE06, and rev-vdW-DF2 starts from that.", "HSE06": 1.16, "screened hybrid": 1.17, "r²SCAN+rVV10": 1.0, "rev-vdW-DF2": 0.82}, {"member": "Sc_ad", "note": "HSE06's gap is 3.24 eV.", "HSE06": 0.18, "screened hybrid": 0.15, "r²SCAN+rVV10": 0.07, "rev-vdW-DF2": 0.15}, {"member": "Ti_ad", "note": "HSE06's gap is 3.24 eV. In HSE06 the neutral adatom has moved one of the sheet's atoms 1.6 Å off its site, so this level may join two forms.", "HSE06": 0.03, "screened hybrid": 0.13, "r²SCAN+rVV10": -0.4, "rev-vdW-DF2": -0.94}, {"member": "Cr_ad", "note": "HSE06's gap is 3.24 eV.", "HSE06": 0.62, "screened hybrid": 0.57, "r²SCAN+rVV10": 0.34, "rev-vdW-DF2": 0.06}, {"member": "Co_ad", "note": "HSE06's gap is 3.24 eV. At the charge 0, r²SCAN+rVV10 has another shape or spin than HSE06, and rev-vdW-DF2 starts from that.", "HSE06": 0.5, "screened hybrid": 0.42, "r²SCAN+rVV10": -0.03, "rev-vdW-DF2": -0.56}, {"member": "Ni_ad", "note": "HSE06's gap is 3.24 eV.", "HSE06": -0.27, "screened hybrid": -0.5, "r²SCAN+rVV10": -1.11, "rev-vdW-DF2": -1.31}, {"member": "Cu_ad", "note": "HSE06's gap is 3.24 eV.", "HSE06": 0.49, "screened hybrid": 0.37, "r²SCAN+rVV10": 0.2, "rev-vdW-DF2": 0.19}, {"member": "Ga_ad", "note": "HSE06's gap is 3.24 eV.", "HSE06": 0.89, "screened hybrid": 0.89, "r²SCAN+rVV10": 0.74, "rev-vdW-DF2": 0.66}, {"member": "Se_ad", "note": "HSE06's gap is 3.24 eV. At the charge 0 the same atoms were 1.2 eV lower as another defect, in HSE06, which isn't counted.", "HSE06": -1.24, "screened hybrid": -1.26, "r²SCAN+rVV10": -1.34, "rev-vdW-DF2": -1.21}, {"member": "Y_ad", "note": "HSE06's gap is 3.24 eV. At the charge 0, r²SCAN+rVV10 has another shape or spin than HSE06, and rev-vdW-DF2 starts from that. At the charge 0 the same atoms were 0.8 eV lower as another defect, in HSE06, which isn't counted.", "HSE06": 0.26, "screened hybrid": 0.22, "r²SCAN+rVV10": 0.14, "rev-vdW-DF2": 0.21}, {"member": "Mo_ad", "note": "HSE06's gap is 3.24 eV. In HSE06 the neutral adatom has moved one of the sheet's atoms 1.4 Å off its site, so this level may join two forms.", "HSE06": -0.28, "screened hybrid": -0.24, "r²SCAN+rVV10": -0.69, "rev-vdW-DF2": -1.27}, {"member": "Ru_ad", "note": "HSE06's gap is 3.24 eV. At the charge +1, r²SCAN+rVV10 has another shape or spin than HSE06, and rev-vdW-DF2 starts from that.", "HSE06": -0.58, "screened hybrid": -0.69, "r²SCAN+rVV10": -0.97, "rev-vdW-DF2": -0.73}, {"member": "Pd_ad", "note": "HSE06's gap is 3.24 eV. At the charge 0, r²SCAN+rVV10 has another shape or spin than HSE06, and rev-vdW-DF2 starts from that.", "HSE06": -0.97, "screened hybrid": -1.05, "r²SCAN+rVV10": -1.14, "rev-vdW-DF2": -1.19}, {"member": "Ag_ad", "note": "HSE06's gap is 3.24 eV.", "HSE06": 0.48, "screened hybrid": 0.5, "r²SCAN+rVV10": 0.35, "rev-vdW-DF2": 0.19}, {"member": "In_ad", "note": "HSE06's gap is 3.24 eV.", "HSE06": 0.94, "screened hybrid": 0.96, "r²SCAN+rVV10": 0.8, "rev-vdW-DF2": 0.7}, {"member": "Sn_ad", "note": "HSE06's gap is 3.24 eV.", "HSE06": 0.29, "screened hybrid": 0.22, "r²SCAN+rVV10": 0.16, "rev-vdW-DF2": 0.25}, {"member": "Sb_ad", "note": "HSE06's gap is 3.24 eV. At the charge 0, r²SCAN+rVV10 has another shape or spin than HSE06, and rev-vdW-DF2 starts from that.", "HSE06": -0.33, "screened hybrid": -0.33, "r²SCAN+rVV10": -0.31, "rev-vdW-DF2": -0.16}, {"member": "Hf_ad", "note": "HSE06's gap is 3.24 eV. At the charge 0 the same atoms were 1.8 eV lower as another defect, in HSE06, which isn't counted.", "HSE06": -0.1, "screened hybrid": -0.12}, {"member": "Pt_ad", "note": "HSE06's gap is 3.24 eV.", "HSE06": -1.54, "screened hybrid": -1.54, "r²SCAN+rVV10": -1.46, "rev-vdW-DF2": -1.39}, {"member": "Bi_ad", "note": "HSE06's gap is 3.24 eV. At the charge 0, r²SCAN+rVV10 has another shape or spin than HSE06, and rev-vdW-DF2 starts from that.", "HSE06": -0.31, "screened hybrid": -0.36, "r²SCAN+rVV10": -0.34, "rev-vdW-DF2": -0.15}], "agreement": {"margin": 0.1, "all methods": {"on_each_member's_sign": {"agree": 25, "disagree": 2, "too_close_to_tell": 4}, "on_each_pair's_order": {"agree": 383, "disagree": 22, "too_close_to_tell": 60}}, "screened hybrid against HSE06": {"on_each_member's_sign": {"agree": 28, "disagree": 0, "too_close_to_tell": 3}, "on_each_pair's_order": {"agree": 426, "disagree": 0, "too_close_to_tell": 39}, "mean_difference": -0.039, "mean_absolute_difference_as_percent_of_the_mean_size": 7.4, "mean_absolute_difference_in_changes_between_members_as_percent_of_their_mean_size": 7.0}, "r²SCAN+rVV10 against HSE06": {"on_each_member's_sign": {"agree": 25, "disagree": 0, "too_close_to_tell": 4}, "on_each_pair's_order": {"agree": 356, "disagree": 4, "too_close_to_tell": 46}, "mean_difference": -0.182, "mean_absolute_difference_as_percent_of_the_mean_size": 27.7, "mean_absolute_difference_in_changes_between_members_as_percent_of_their_mean_size": 19.0}, "rev-vdW-DF2 against HSE06": {"on_each_member's_sign": {"agree": 24, "disagree": 1, "too_close_to_tell": 3}, "on_each_pair's_order": {"agree": 302, "disagree": 20, "too_close_to_tell": 56}, "mean_difference": -0.233, "mean_absolute_difference_as_percent_of_the_mean_size": 45.0, "mean_absolute_difference_in_changes_between_members_as_percent_of_their_mean_size": 42.8}}}, {"quantity": "the (0/-1) level, in eV above the middle of each method's own gap", "methods_and_checks": ["Plane-wave DFT, of single defects or pairs in free-standing monolayers, in cells of 72 to 252 sites at Γ, with no spin–orbit coupling. Each charge's lowest shape and spin was searched for, and charged cells are corrected to a lone defect. HSE06, r²SCAN+rVV10 and rev-vdW-DF2 are relaxed on their own lattices. The screened hybrid, whose exact exchange follows the sheet's screening, is a single point on HSE06's structure. X_Y is X on a site of Y, v a vacancy, ad an adatom and i an interstitial. The levels missed their lab check, by about 15% of the gap against 12 that were measured on substrates, and ordered those no better than chance. HSE06's type of doping was right in 24 of 26 cases. No formation energy was checked against a measurement."], "members": [{"member": "H_ad", "note": "HSE06's gap is 3.24 eV. At the charge 0 the same atoms were 0.2 eV lower as another defect, in HSE06, which isn't counted. At the charge -1 the same atoms were 0.7 eV lower as another defect, in r²SCAN+rVV10's rough search, which isn't counted. In HSE06 the charge 0 is never the lowest (negative U).", "HSE06": 0.44, "screened hybrid": 0.46, "r²SCAN+rVV10": 0.42, "rev-vdW-DF2": 0.3}, {"member": "Li_ad", "note": "HSE06's gap is 3.24 eV.", "HSE06": 1.04, "screened hybrid": 1.07, "r²SCAN+rVV10": 0.98, "rev-vdW-DF2": 0.82}, {"member": "C_ad", "note": "HSE06's gap is 3.24 eV. At the charge 0 the same atoms were 1.2 eV lower as another defect, in HSE06, which isn't counted. At the charge -1 the same atoms were 2.6 eV lower as another defect, in r²SCAN+rVV10's rough search, which isn't counted.", "screened hybrid": 1.36, "r²SCAN+rVV10": 1.11, "rev-vdW-DF2": 0.9}, {"member": "N_ad", "note": "HSE06's gap is 3.24 eV. At the charge 0 the same atoms were 1.5 eV lower as another defect, in HSE06, which isn't counted. At the charge -1 the same atoms were 2.3 eV lower as another defect, in r²SCAN+rVV10's rough search, which isn't counted.", "HSE06": 0.59, "screened hybrid": 0.62, "r²SCAN+rVV10": 0.46, "rev-vdW-DF2": 0.34}, {"member": "O_ad", "note": "HSE06's gap is 3.24 eV. At the charge 0 the same atoms were 2.3 eV lower as another defect, in HSE06, which isn't counted. At the charge -1 the same atoms were 2.0 eV lower as another defect, in r²SCAN+rVV10's rough search, which isn't counted.", "HSE06": 1.8, "screened hybrid": 1.83, "r²SCAN+rVV10": 1.63, "rev-vdW-DF2": 1.51}, {"member": "F_ad", "note": "HSE06's gap is 3.24 eV. In HSE06 the neutral adatom has moved one of the sheet's atoms 1.6 Å off its site, so this isn't a plain adatom's value. At the charge 0 the same atoms were 0.2 eV lower as another defect, in HSE06, which isn't counted. At the charge -1 the same atoms were 1.2 eV lower as another defect, in r²SCAN+rVV10's rough search, which isn't counted.", "HSE06": 0.32, "screened hybrid": 0.37, "r²SCAN+rVV10": 0.24, "rev-vdW-DF2": 0.05}, {"member": "Na_ad", "note": "HSE06's gap is 3.24 eV. In r²SCAN+rVV10, rev-vdW-DF2 and r²SCAN+rVV10 with spin–orbit coupling a carrier spreads over the cell, unlike in HSE06. At the charge 0, r²SCAN+rVV10 has another shape or spin than HSE06, and rev-vdW-DF2 starts from that. At the charge -1, r²SCAN+rVV10 has another shape or spin than HSE06, and rev-vdW-DF2 starts from that.", "HSE06": 1.2, "screened hybrid": 1.21, "r²SCAN+rVV10": 1.18, "rev-vdW-DF2": 1.15}, {"member": "Al_ad", "note": "HSE06's gap is 3.24 eV.", "HSE06": 0.92, "screened hybrid": 0.9, "r²SCAN+rVV10": 0.87, "rev-vdW-DF2": 0.85}, {"member": "Si_ad", "note": "HSE06's gap is 3.24 eV. At the charge 0, r²SCAN+rVV10 has another shape or spin than HSE06, and rev-vdW-DF2 starts from that.", "HSE06": 1.11, "screened hybrid": 1.09, "r²SCAN+rVV10": 0.99, "rev-vdW-DF2": 0.76}, {"member": "S_ad", "note": "HSE06's gap is 3.24 eV. At the charge 0 the same atoms were 1.3 eV lower as another defect, in HSE06, which isn't counted.", "HSE06": 1.55, "screened hybrid": 1.56, "r²SCAN+rVV10": 1.6, "rev-vdW-DF2": 1.5}, {"member": "Cl_ad", "note": "HSE06's gap is 3.24 eV. In HSE06 the neutral adatom has moved one of the sheet's atoms 1.7 Å off its site, so this isn't a plain adatom's value.", "HSE06": 0.34, "screened hybrid": 0.39, "r²SCAN+rVV10": 0.26, "rev-vdW-DF2": 0.07}, {"member": "K_ad", "note": "HSE06's gap is 3.24 eV. In r²SCAN+rVV10, rev-vdW-DF2 and r²SCAN+rVV10 with spin–orbit coupling a carrier spreads over the cell, unlike in HSE06. At the charge 0, r²SCAN+rVV10 has another shape or spin than HSE06, and rev-vdW-DF2 starts from that.", "HSE06": 1.34, "screened hybrid": 1.34, "r²SCAN+rVV10": 1.31, "rev-vdW-DF2": 1.25}, {"member": "Sc_ad", "note": "HSE06's gap is 3.24 eV. At the charge -1 the same atoms were 1.4 eV lower as another defect, in r²SCAN+rVV10's rough search, which isn't counted.", "HSE06": 0.97, "screened hybrid": 0.97, "r²SCAN+rVV10": 0.89, "rev-vdW-DF2": 0.83}, {"member": "Ti_ad", "note": "HSE06's gap is 3.24 eV. In HSE06 the neutral adatom has moved one of the sheet's atoms 1.6 Å off its site, so this level may join two forms. At the charge -1, r²SCAN+rVV10 has another shape or spin than HSE06, and rev-vdW-DF2 starts from that. At the charge -1 the same atoms were 0.2 eV lower as another defect, in HSE06, which isn't counted.", "r²SCAN+rVV10": 1.33, "rev-vdW-DF2": 1.33}, {"member": "Cr_ad", "note": "HSE06's gap is 3.24 eV.", "HSE06": 1.12, "screened hybrid": 1.14, "r²SCAN+rVV10": 1.04, "rev-vdW-DF2": 0.98}, {"member": "Co_ad", "note": "HSE06's gap is 3.24 eV. At the charge 0, r²SCAN+rVV10 has another shape or spin than HSE06, and rev-vdW-DF2 starts from that. At the charge -1, r²SCAN+rVV10 has another shape or spin than HSE06, and rev-vdW-DF2 starts from that.", "HSE06": 0.88, "screened hybrid": 0.91, "r²SCAN+rVV10": 0.96, "rev-vdW-DF2": 0.66}, {"member": "Ni_ad", "note": "HSE06's gap is 3.24 eV. At the charge -1 the same atoms were 0.9 eV lower as another defect, in r²SCAN+rVV10's rough search, which isn't counted.", "HSE06": 1.5, "screened hybrid": 1.54, "r²SCAN+rVV10": 1.47, "rev-vdW-DF2": 1.37}, {"member": "Cu_ad", "note": "HSE06's gap is 3.24 eV.", "HSE06": 0.76, "screened hybrid": 0.77, "r²SCAN+rVV10": 0.64, "rev-vdW-DF2": 0.5}, {"member": "Ga_ad", "note": "HSE06's gap is 3.24 eV.", "HSE06": 1.02, "screened hybrid": 0.98, "r²SCAN+rVV10": 0.97, "rev-vdW-DF2": 0.94}, {"member": "Se_ad", "note": "HSE06's gap is 3.24 eV. At the charge 0 the same atoms were 1.2 eV lower as another defect, in HSE06, which isn't counted.", "HSE06": 1.37, "screened hybrid": 1.4, "r²SCAN+rVV10": 1.44, "rev-vdW-DF2": 1.34}, {"member": "Y_ad", "note": "HSE06's gap is 3.24 eV. At the charge 0, r²SCAN+rVV10 has another shape or spin than HSE06, and rev-vdW-DF2 starts from that. At the charge 0 the same atoms were 0.8 eV lower as another defect, in HSE06, which isn't counted. At the charge -1 the same atoms were 1.8 eV lower as another defect, in r²SCAN+rVV10's rough search, which isn't counted.", "HSE06": 0.97, "screened hybrid": 0.97, "r²SCAN+rVV10": 0.91, "rev-vdW-DF2": 0.83}, {"member": "Mo_ad", "note": "HSE06's gap is 3.24 eV. In HSE06 the neutral adatom has moved one of the sheet's atoms 1.4 Å off its site, so this isn't a plain adatom's value. At the charge -1 the same atoms were 0.3 eV lower as another defect, in r²SCAN+rVV10's rough search, which isn't counted.", "HSE06": 1.16, "screened hybrid": 1.23, "r²SCAN+rVV10": 1.03, "rev-vdW-DF2": 0.71}, {"member": "Ru_ad", "note": "HSE06's gap is 3.24 eV.", "HSE06": 0.73, "screened hybrid": 0.79, "r²SCAN+rVV10": 0.6, "rev-vdW-DF2": 0.39}, {"member": "Pd_ad", "note": "HSE06's gap is 3.24 eV. At the charge 0, r²SCAN+rVV10 has another shape or spin than HSE06, and rev-vdW-DF2 starts from that. At the charge -1 the same atoms were 0.8 eV lower as another defect, in r²SCAN+rVV10's rough search, which isn't counted.", "screened hybrid": 1.22, "r²SCAN+rVV10": 1.05, "rev-vdW-DF2": 1.03}, {"member": "Ag_ad", "note": "HSE06's gap is 3.24 eV.", "HSE06": 1.81, "screened hybrid": 1.93, "r²SCAN+rVV10": 1.66, "rev-vdW-DF2": 1.32}, {"member": "In_ad", "note": "HSE06's gap is 3.24 eV.", "HSE06": 1.09, "screened hybrid": 1.05, "r²SCAN+rVV10": 1.04, "rev-vdW-DF2": 1.01}, {"member": "Sn_ad", "note": "HSE06's gap is 3.24 eV.", "HSE06": 1.23, "r²SCAN+rVV10": 1.18, "rev-vdW-DF2": 0.95}, {"member": "Sb_ad", "note": "HSE06's gap is 3.24 eV. At the charge 0, r²SCAN+rVV10 has another shape or spin than HSE06, and rev-vdW-DF2 starts from that.", "HSE06": 1.46, "screened hybrid": 1.5, "r²SCAN+rVV10": 1.41, "rev-vdW-DF2": 1.11}, {"member": "Hf_ad", "note": "HSE06's gap is 3.24 eV. At the charge 0 the same atoms were 1.8 eV lower as another defect, in HSE06, which isn't counted. At the charge -1 the same atoms were 0.5 eV lower as another defect, in r²SCAN+rVV10's rough search, which isn't counted.", "HSE06": 0.79, "screened hybrid": 0.81}, {"member": "Pt_ad", "note": "HSE06's gap is 3.24 eV.", "HSE06": 1.1, "screened hybrid": 1.08, "r²SCAN+rVV10": 0.95, "rev-vdW-DF2": 0.97}, {"member": "Bi_ad", "note": "HSE06's gap is 3.24 eV. At the charge 0, r²SCAN+rVV10 has another shape or spin than HSE06, and rev-vdW-DF2 starts from that.", "HSE06": 1.57, "screened hybrid": 1.66, "r²SCAN+rVV10": 1.58, "rev-vdW-DF2": 1.21}]}]}